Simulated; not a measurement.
{"step": "AlFI3* → AlFI2* + I*", "face": "RhAl(110)", "about": "Part of a network of reactions for the thermal atomic layer deposition of RhAl on itself. The slab was cut from the crystal at rev-vdW-DF2's lattice (a = 2.990 Å), and is 6.4 Å thick, with its lowest 50% of atoms held and Al and Rh outermost. In rev-vdW-DF2 it had the lowest surface energy of 8 endings of 5 low-index faces that aren't polar, each in its smallest cell, at chemical potentials midway between those of the film's equilibria with its two neighbouring solids. In rev-vdW-DF2's tests of this slab with Cl, CO and an adatom, a finer k-mesh than the energies' moved an energy of adsorption by up to 0.04 eV (2.3%), a wider cell (where the site was the same) by 0.009 eV (0.5%), and more held layers by 0.06 eV (3.7%), where the percentages are of those energies' mean size.", "method": "Plane-wave PAW DFT in our DFT code. rev-vdW-DF2 made the structures and vibrations, from starts that learned potentials proposed, and r²SCAN+rVV10, optB88-vdW and RPBE are single points on those structures. optB88-vdW is close kin to rev-vdW-DF2, so their agreement shows little, and RPBE has no dispersion, so it binds large fragments too weakly. A star marks what is adsorbed. Each fragment is alone in its cell on a clean face, where a film that grows is crowded and rough. Energies are electronic, with no zero-point energy unless they say so. The slab is Al32Rh32, with its lowest 32 atoms held, in a cell of 1.01 nm² by 25 Å, with a dipole correction. Its k-mesh is 2×2 shifted for structures and 3×3 for energies, which are extrapolated from a Gaussian smearing of 0.2 eV. Each energy had a search for lower electronic states. rev-vdW-DF2's also tested for a magnet, and the other methods have spin only where it found one. Wavenumbers are with the slab held still, so by the reduced mass the stretch of a bond to one of its atoms is too low, by up to about half where that atom is much the lighter. Reactants and products are each at their lowest found, and apart, from runs that aren't among those timed here. Atoms count as bonded within 1.22 times the sum of their covalent radii plus 0.1 Å, and hollows of different stacking aren't told apart.", "search": "The learned potential PET-MAD began 18 scans and 40 guesses with the bonds half made, and refined the lowest, which it also tried at 24 other places. Another learned potential climbed from 32 copies of the lowest tops. DFT tried 1 of the lowest paths, and a lower one may exist. Moves between sites and conformers are taken to be faster than the step. One calculator jumped between all these structures, which is the likely cause of any warning on its trajectory's energy.", "known_errors": ["Against 15 barriers of small molecules on Ru, Rh, Ir and NiAl, derived from measurements (three are those of functionals that match molecular beams, one of them RPBE), the mean absolute error was 0.41 eV (46% of the mean size) in rev-vdW-DF2, 0.50 (55%) in r²SCAN+rVV10, 0.35 (39%) in optB88-vdW and 0.16 (18%) in RPBE. On average rev-vdW-DF2 put the 7 from the gas 0.56 eV (77%) too low, the 5 splittings on the surface 0.29 eV (31%) too low and the 3 recombinations 0.28 eV (22%) too high. In rev-vdW-DF2, 29 differences between them of over 0.2 eV (0.87 on average) were 58% off, and 86% had the right sign. So rev-vdW-DF2 missed our pass mark (0.2 eV and 25%, with differences under 50% off and 85% right in sign). RPBE met it. Trends between faces are barely tested. No measured case had a halogen, a precursor or a large ligand, or was on Mo or a silicide.", "In all 26 whole reactions that were checked against tabulated enthalpies (of metal halides, carbonyls and RuO₄), all four methods put the way from the gaseous precursor to the film too far uphill, by a mean 1.6 to 1.9 eV a molecule (47% to 57% of the mean size). Their spread doesn't show this error, and how it's shared among the steps is unknown.", "A random 162 steps were searched again on PET-MAD alone, about three times as hard and from another seed. In rev-vdW-DF2 its top was over 0.1 eV lower (about 14% of a typical barrier) in 24, and that much higher in 11. Only 10 of the lower ones were converged saddles that lead to the products, and those were at most 0.5 eV lower.", "As a test of the program alone, VASP made r²SCAN+rVV10 single points on the same structures for 1099 steps of smaller fragments without spin. Its barriers differed from our DFT code's by a mean 0.004 eV (0.6% of their mean size), and by at most 0.03."], "outcome": "The top is a saddle that was converged on DFT's forces, with a negative curvature along its mode. DFT relaxations from its two sides gave the structures before and after it. Those could stop at 0.05 eV/Å, so either may be a shelf and no true minimum.", "top_above_the_reactants_eV": {"rev-vdW-DF2": 0.18, "r²SCAN+rVV10": 0.26, "optB88-vdW": 0.14, "RPBE": 0.14, "range": "0.12 eV, 67% of their mean size (0.12 eV without RPBE)"}, "reaction_energy_eV": {"rev-vdW-DF2": -0.44, "r²SCAN+rVV10": -0.47, "optB88-vdW": -0.34, "RPBE": -0.39, "range": "0.13 eV, 32% of their mean size (0.13 eV without RPBE)", "signs": "agree"}, "rates": {"about": "By transition-state theory, at kT/h over the highest in free energy of the top and the two sides, with no tunnelling, diffusion or count of equivalent paths. Where two fragments meet, a constant is per site, and is to be multiplied by both coverages. The adsorbate's atoms vibrate harmonically on a rigid slab, with imaginary modes and those under 50 cm⁻¹ raised to that, which understates the entropy of what is loosely bound.", "°C": [200, 300, 400], "forward": {"rev-vdW-DF2_zero_point_change_to_the_top_eV": -0.01, "rev-vdW-DF2_prefactor_over_the_top_at_300_°C_per_s": "2.3e+12", "log10_rate_constant_per_s": {"rev-vdW-DF2": [10.5, 10.8, 11.0], "r²SCAN+rVV10": [9.6, 10.1, 10.5], "optB88-vdW": [11.0, 11.2, 11.4], "RPBE": [10.9, 11.2, 11.4], "range": [1.4, 1.1, 0.9], "range_without_RPBE": [1.4, 1.1, 0.9]}}, "backward": {"rev-vdW-DF2_zero_point_change_to_the_top_eV": 0.0, "rev-vdW-DF2_prefactor_over_the_top_at_300_°C_per_s": "3.5e+11", "log10_rate_constant_per_s": {"rev-vdW-DF2": [4.9, 6.0, 6.8], "r²SCAN+rVV10": [3.8, 5.1, 6.1], "optB88-vdW": [6.5, 7.3, 7.9], "RPBE": [5.9, 6.9, 7.5], "range": [2.7, 2.2, 1.8], "range_without_RPBE": [2.7, 2.2, 1.8]}}}, "in_rev-vdW-DF2": {"apart": {"AlFI3*": "Al to 2 Al and 2 Rh; F to 1 Al; I to 1 Al and 2 Rh (×2)", "AlFI2*": "Al to 2 Al and 2 Rh; I to 1 Al and 2 Rh (×2)", "I*": "I to 1 Al and 2 Rh"}, "along_the_path": {"before": {"eV_against_the_top_on_the_structures_mesh": -0.12, "parting_Al1–I4_Å": 3.24, "bonded": "Al to 2 Al and 2 Rh; F to 1 Al; I to 1 Al and 2 Rh (×2)"}, "top": {"eV_against_the_top_on_the_structures_mesh": 0.0, "parting_Al1–I4_Å": 3.99, "bonded": "Al to 2 Al and 2 Rh; F to 1 Al; I to 1 Al and 2 Rh; I to 1 Al and 1 Rh"}, "after": {"eV_against_the_top_on_the_structures_mesh": 0.0, "parting_Al1–I4_Å": 4.39, "bonded": "Al to 2 Al and 2 Rh; F to 1 Al; I to 1 Al and 2 Rh; I to 2 Al and 1 Rh"}}, "at_the_top": {"bonds_to_the_slab_Å": {"Al1–Rh(s)": [2.44, 2.61], "Al1–Al(s)": [2.75, 3.0], "F2–Al(s)": [1.97], "I3–Rh(s)": [2.77, 2.85], "I3–Al(s)": [2.94], "I4–Rh(s)": [2.74], "I4–Al(s)": [2.87]}, "own_bonds_Å": {"Al1–F2": 1.8, "Al1–I5": 2.5}, "bader_charge_e": -0.38, "bader_charges_e": {"Al1": 1.96, "F2": -0.95, "I3": -0.29, "I4": -0.39, "I5": -0.7}, "work_function_eV": {"clean": 5.05, "with_it": 5.23}, "d_band_centre_of_the_bonded_atoms_when_clean_eV": -1.61, "largest_move_of_a_slab_atom_Å": 0.23, "wavenumbers_cm-1": "7i 23 29 36 48 67 90 108 113 133 161 184 252 411 533", "structure_Å": "Al1 0.00 0.00 1.94; F2 1.55 -0.90 2.14; I3 2.15 2.59 2.26; I4 -1.53 -3.66 2.37; I5 -1.09 0.56 4.11; Al(s) 1.86 -1.06 0.21; Al(s) -1.73 1.47 -0.02; Rh(s) 0.88 1.48 -0.03; Rh(s) -0.79 -0.94 -0.17; Al(s) 3.57 1.40 -0.02; Rh(s) 2.58 3.87 -0.16; Al(s) 0.09 -3.44 0.02; Rh(s) -2.58 -3.36 -0.14"}}, "doubts": ["Some of these results are doubtful; see the notes after them."], "notes_on_the_results": {"doubts": ["AlFI2* is 0.54 eV higher in rev-vdW-DF2 in the lowest pose found with no bond past the usual limit."]}, "run_times": ["a search for a fragment's poses with the learned potential PET-MAD (69 atoms): 391 s on 16 vCPUs (AMD EPYC).", "a search for a step's saddles with the learned potential PET-MAD (69 atoms): 342 s on 16 vCPUs (AMD EPYC).", "rev-vdW-DF2 search for a saddle and its ends in our DFT code, with the learned potential PET-MAD choosing the steps (69 atoms): 170 s on 16 vCPUs (AMD EPYC).", "rev-vdW-DF2 relaxation of a slab in our DFT code (64 atoms): 21 s on 16 vCPUs (AMD EPYC).", "rev-vdW-DF2 single point on a slab in our DFT code, with a search for lower electronic states, 3 runs (64 to 69 atoms): 12 to 651 s each on 16 vCPUs (AMD EPYC, Intel Xeon).", "r²SCAN+rVV10 single point on a slab in our DFT code, with a search for lower electronic states, 2 runs (64 to 69 atoms): 72 to 99 s each on 16 vCPUs (AMD EPYC).", "optB88-vdW single point on a slab in our DFT code, with a search for lower electronic states, 2 runs (64 to 69 atoms): 21 to 29 s each on 16 vCPUs (AMD EPYC).", "RPBE single point on a slab in our DFT code, with a search for lower electronic states, 2 runs (64 to 69 atoms): 18 to 32 s each on 16 vCPUs (AMD EPYC, Intel Xeon).", "searches for saddles and their ends with a learned potential, and not DFT (69 atoms): 8 s on one shared H100.", "rev-vdW-DF2 force constants of an adsorbate by finite differences in our DFT code (69 atoms): 935 s on 16 vCPUs (Intel Xeon)."]}